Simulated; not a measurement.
{"formula": "Ba5As4", "space_group": "Cmce", "property": "spin–orbit splittings at the band edges", "method": {"name": "r²SCAN with spin–orbit coupling", "program": "dft", "known_error": "In our tests on 11 semiconductors with no atom heavier than tellurium, r²SCAN's split-off energies were typically 5% under the measured ones (in Carrier and Wei, arXiv:cond-mat/0403409), while its gaps are usually too narrow, and its spin splittings have had only one test against measurement (Sakano et al., arXiv:1205.3005)."}, "notes": ["The bands, and so the gap, were made self-consistent with spin–orbit coupling, with no atom moved.", "The crystal has an inversion, which with time reversal keeps every level twofold, so no band's spins are split.", "Coordinates of k are in the reciprocal axes of the conventional cell."], "caution": "The crystal's structure or ground state is in some doubt; see the notes after the results.", "structure": {"cell": {"a": 16.849, "b": 8.544, "c": 8.618}, "sites": [["Ba", "4a", 0, 0, 0], ["Ba", "16g", 0.1469, 0.1689, 0.3357], ["As", "8d", 0.198, 0, 0], ["As", "8f", 0, 0.1051, 0.6042]], "relaxed_in": "r²SCAN+rVV10", "starting_structure": "a guess, made by putting other elements into another crystal's structure, and relaxing or resizing it with learned potentials"}, "values": {"r²SCAN_gap_without_the_coupling_eV": 0.83, "r²SCAN_gap_with_the_coupling_eV": 0.82, "valence_top_at": "Γ", "conduction_bottom_at": "zone-boundary point k = (0.5, 0.5, 0.5)", "valence_spin_splitting_meV": 0, "valence_spin_splitting_coefficient_α_eV_Å": 0, "conduction_spin_splitting_meV": 0, "conduction_spin_splitting_coefficient_α_eV_Å": 0}, "ground_state": {"method": "r²SCAN+rVV10", "program": "dft", "energy_above_hull_meV_per_atom": 0, "magnetic_order": "none"}, "notes_on_the_results": {"notes": ["Without the coupling, neither edge is a threefold level that lies clear of the other bands, so no split-off energy is given.", "The remaining notes are on the crystal's structure and ground state.", "The crystal's relaxation began in space group Pnma with 36 atoms in the primitive cell, and ended within 0.03 Å of the higher symmetry of space group Cmce.", "At its size, the gap in r²SCAN+rVV10 is typically 20 to 40% too narrow, by our tests, and can be under half the real one."]}, "run_times": {"this_property": ["r²SCAN single point, 2 runs (18 atoms): 17 s (3×3×3 k-mesh) and 37 s (72 k-points) on 4 vCPUs (Intel Xeon).", "r²SCAN single point with band energies, 3 runs (18 atoms, 36 k-points): from 11 s (bands at 47 k-points) to 15 s (bands at 15 k-points) on 16 vCPUs, summing to 39 s.", "r²SCAN+SOC single point with band energies (18 atoms, 36 k-points, with a search for the band edges over many further k-points): 36 s on 16 vCPUs (Intel Xeon).", "Together these used 24 vCPU-minutes."]}}